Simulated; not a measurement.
{"formula": "In2O3", "space_group": "R3m", "property": "spin–orbit splittings at the band edges", "method": {"name": "r²SCAN with spin–orbit coupling", "program": "dft", "known_error": "In our tests on 11 semiconductors with no atom heavier than tellurium, r²SCAN's split-off energies were typically 5% under the measured ones (in Carrier and Wei, arXiv:cond-mat/0403409), while its gaps are usually too narrow, and its spin splittings have had only one test against measurement (Sakano et al., arXiv:1205.3005)."}, "notes": ["The bands, and so the gap, were made self-consistent with spin–orbit coupling, with no atom moved.", "Coordinates of k are in the reciprocal axes of the conventional cell.", "The remaining notes are on the crystal's structure and ground state.", "The gap of an oxide of Zn, Cd, In or tetravalent Sn in r²SCAN is often half the real one."], "caution": "The crystal's structure or ground state is in some doubt; see the notes after the results.", "values": {"r²SCAN_gap_without_the_coupling_eV": 1.12, "r²SCAN_gap_with_the_coupling_eV": 1.12, "valence_top_at": "near k = (0.25, 0.37, 1)", "conduction_bottom_at": "Γ", "valence_spin_splitting_meV": 2, "conduction_spin_splitting_meV": 0, "conduction_spin_splitting_coefficient_α_eV_Å": "under 0.05"}, "measured": ["Measured on In2O3 (bixbyite): band gap 2.9 eV (direct, dipole-forbidden).", "Measured on In2O3 (cubic, Ia-3): band gap 2.8 eV (direct).", "Measured on In2O3 (Ia-3): band gap 2.8 eV (indirect)."], "structure": {"cell": {"a": 3.507, "c": 18.909}, "sites": [["In", "3a", 0, 0, 0], ["In", "3a", 0, 0, 0.4977], ["O", "3a", 0, 0, 0.1161], ["O", "3a", 0, 0, 0.3415], ["O", "3a", 0, 0, 0.8868]], "relaxed_in": "r²SCAN", "starting_structure": "a calculated one from the Open Quantum Materials Database"}, "ground_state": {"method": "r²SCAN", "program": "dft", "energy_above_hull_meV_per_atom": 109, "magnetic_order": "none"}, "notes_on_the_results": {"notes": ["Without the coupling, neither edge is a threefold level that lies clear of the other bands, so no split-off energy is given.", "Spins at the valence edge: the band's two branches lie 2.3 meV apart. The edge is a valley away from the k-points at which time reversal makes them meet, so it has no linear coefficient. Of such points the band comes nearest to the edge at the zone-boundary point k = (0, 0.5, 1), 216 meV lower, near which its branches part by 2αk, with α of 0.15 eV Å along [1 0 0], 0.06 along [1 2 1], and next to nothing at right angles to both.", "Spins at the conduction edge: the band's two branches lie within 1 meV of each other. Near Γ they have no splitting that is linear in k, or one with a coefficient under 0.05 eV Å. The fit gives about 0.010, which is too small to be resolved here.", "The remaining notes are on the crystal's structure and ground state.", "The crystal lies 109 meV per atom above another structure of this formula, a measured one (COD 2310009) in space group Ia-3."]}, "run_times": {"this_property": ["r²SCAN+SOC single point with band energies (5 atoms, 196 k-points, with a search for the band edges over many further k-points): 4 s on 16 vCPUs (AMD EPYC)."]}}